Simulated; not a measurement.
{"formula": "CaB4O7", "space_group": "Pmn2_1", "property": "point defect", "of": {"defect": "B vacancy", "site": ["B", "4b", 0.2493, 0.8218, 0.0164]}, "method": {"name": "r²SCAN supercell at one k-point, searched from several starting structures in PBEsol, corrected for its size, and set against HSE06's band edges", "program": "VASP 6.6.1, with our DFT code for the band edges and the permittivity, and pydefect 0.10.1 for the correction", "known_error": "This sort of defect wasn't checked systematically, but donors' levels deeper than 0.1 eV were 0.4 eV from measured ones on average, and anion vacancies' 0.6 eV, and localised holes were up to 0.8 eV too deep; formation energies were 0.5 eV off for Schottky and Frenkel pairs, nearly all in halides, and a like calculation of neutral oxygen vacancies was 0.8 eV off."}, "notes": ["The remaining notes are on the crystal's structure and ground state.", "A real form can lie above another if it is made at high pressure or temperature. DFT can also misrank two forms, as r²SCAN puts rutile above anatase, and hcp Co above bcc.", "The gap in r²SCAN is typically 20 to 30% too narrow, by our tests."], "caution": "Some of these results are doubtful; see the notes after them.", "values": {"host_band_gap_eV": 8.59, "stable_charges": [3, 2, 1, -1, -2, -3], "further_charges_may_be_stable": true, "transition_levels": [{"charges": "+3/+2", "above_valence_band_eV": 0.3, "below_conduction_band_eV": 8.28}, {"charges": "+2/+1", "above_valence_band_eV": 0.97, "below_conduction_band_eV": 7.62}, {"charges": "+1/-1", "above_valence_band_eV": 1.78, "below_conduction_band_eV": 6.81}, {"charges": "-1/-2", "above_valence_band_eV": null, "below_conduction_band_eV": null}, {"charges": "-2/-3", "above_valence_band_eV": 3.75, "below_conduction_band_eV": 4.84, "kind": "hole localised at the defect"}], "formation_energy_with_fermi_level_at_valence_band_top_eV": {"+3": 2.13, "+2": 2.44, "+1": 3.41, "0": 5.29, "-1": 6.98, "-2": 8.97, "-3": 12.72}, "formation_energy_with_fermi_level_in_mid_gap_eV": -0.17, "growth_for_these_energies": {"favours_the_defect": "most", "chemical_potentials_from_elements_at_0_K_eV": {"B": -4.78}, "in_equilibrium_with": ["O₂ gas at 1000 K and 1 bar", "solid Ca₂B₆O₁₁ from the Materials Project", "solid CaB₆O₁₀ from the Materials Project"]}, "opposite_growth": {"chemical_potentials_from_elements_at_0_K_eV": {"B": -0.18}, "in_equilibrium_with": ["solid Ca₂B₆O₁₁ from the Materials Project", "solid CaB₆O₁₀ from the Materials Project", "solid B₆O from the Materials Project"], "adds_to_formation_energy_eV": 4.6}, "unpaired_electrons": {"+3": 0, "+2": 1, "+1": 0, "-1": 0, "-2": 1, "-3": 0}, "capture_of_a_carrier": {"charge_before": -2, "captures": "electron", "zero_phonon_line_eV": 4.84, "relaxation_energy_eV": 1.45, "mean_phonon_energy_meV": 98, "huang_rhys_factor": 14.8, "classical_barrier_to_nonradiative_capture_eV": 1.97, "emission_peak_if_radiative_eV": 3.39, "emission_width_at_300_K_eV": 0.91}}, "structure": {"cell": {"a": 10.583, "b": 4.367, "c": 4.192}, "sites": [["Ca", "2a", 0, 0.1955, 0], ["B", "4b", 0.1206, 0.6731, 0.4933], ["B", "4b", 0.2493, 0.8218, 0.0164], ["O", "2a", 0, 0.7831, 0.6033], ["O", "4b", 0.1336, 0.7229, 0.1529], ["O", "4b", 0.1378, 0.3522, 0.5704], ["O", "4b", 0.2251, 0.8629, 0.6571]], "relaxed_in": "r²SCAN", "starting_structure": "a calculated one from the Materials Project"}, "ground_state": {"method": "r²SCAN", "program": "our DFT code", "energy_above_hull_meV_per_atom": 6, "magnetic_order": "none"}, "notes_on_the_results": {"notes": ["Charges from +3 to −3 were calculated, in a supercell of 120 atoms whose images lie 9.5 Å apart. There, at one mean-value k-point, away from Γ, VASP relaxed 61 defect structures with PBEsol, and then, with r²SCAN, the best at each charge that the defect held. A relaxation stops, often at its first step in the second functional, once it is predicted to gain under 4 meV more in the first or 8 meV in the second, and that gain is counted. One that runs out of steps may have up to 50 meV left. The size correction (after Kumagai and Oba) uses a static permittivity of 9.9 to 13.5 by axis. Of two sites it is on the one that is lowest at a charge of −3, by 1.11 eV in PBEsol. Its other charges were started only there, and on another site its levels may differ.", "Aligned by the mean electrostatic potential, HSE06's valence-band top lies 0.89 eV below r²SCAN's, and its conduction-band bottom 0.56 eV above r²SCAN's, whose gap is 7.13 eV with the supercell's settings. Unless it is said below, a deep level stays put while those edges move, so its depth changes by that edge's shift.", "The level (+1/−1) takes more than one electron at once, but there the charge 0 lies 0.09 eV higher, so near that a negative U isn't shown. The level (−1/−2) isn't settled, since if the localised hole comes out too deep, it comes out too near the valence band. The crossing (−1/−3) doesn't depend on that, and lies 2.87 eV above the valence-band top. At the level (−2/−3) the hole is localised on a single O (one with 1 B and 2 Ca neighbours). Its energy is taken from the orbital that it empties, in the distorted cell with that orbital filled, since r²SCAN would spread it out, and moves with the valence-band top from r²SCAN to HSE06.", "At a charge of −3, its 4 nearest O (at first 1.42 to 1.54 Å away) move about 0.25 Å outwards. At a charge of −1, its 4 nearest O (at first 1.42 to 1.54 Å away) move by up to 0.2 Å outwards and 0.2 Å inwards, and two O have formed a bond of 1.51 Å. At a charge of +1, one O atom nearby moves 1.3 Å, into the empty site, and then has 2 O at 1.41 to 1.50 Å. At a charge of +2, with one unpaired electron and 70% of the atoms' spin on two O, one O atom nearby moves 1.2 Å, into the empty site, and then has 2 O at 1.41 Å. At a charge of +3, one O atom nearby moves 1.1 Å towards the site, and then has 2 O at 1.33 to 1.50 Å, while one other O atom moves 1.0 Å towards the site, and 4 atoms have between them formed 3 O–O bonds of 1.33 to 1.50 Å. At a charge of −2 the defect has the localised hole. 76% of its orbital is on one O, with 13% on another O nearby. The first O's bond to B, of 1.35 Å, lengthens by 0.08 Å, and its 2 bonds to Ca, of 2.21 to 2.30 Å, lengthen by between 0.15 and 0.25 Å.", "These energies put the crystal 2 meV per atom above its competing phases of other formulas, which is within the functional's error, so it is taken as level with them, which narrows the chemical potentials' range or fixes them.", "At a charge of −2 the defect can capture an electron from the conduction-band bottom, which frees 4.84 eV. The atoms then move, by 2.3 amu^½ Å in mass-weighted distance, and give 1.45 eV to phonons, so the emission peaks at 3.39 eV. Of that relaxation, 0.42 eV is the correction for the cell's size, mostly for the ions' polarisation beyond it. The motion and its forces are only those within the cell. By the forces that set off that motion, the phonons' mean energy is 98 meV, and so the Huang–Rhys factor is 15. That makes the band 0.89 eV wide at half its height in the cold, and 0.91 eV at 300 K. The two states' parabolas cross 2.0 eV up, which is the classical barrier to capture without light. Any error in HSE06's gap passes into these energies. Stiff modes rule the phonons' mean energy, so the Huang–Rhys factor is a lower bound. The electron is taken from its band's edge, though by this method it first traps itself in this crystal, by 0.42 eV, which would lower the zero-phonon line by as much. In our tests in GaN, this method's emission peaks were 0.15 to 0.9 eV too low.", "At a charge of +1 at least one starting structure didn't settle, or rearranged the whole cell, and is left out. At a charge of −1 or above, the vacancy's holes can bond the anions around it in many ways. So further starting structures brought those anions together, or moved one towards the empty site. The most promising new structures, if any, were also relaxed in r²SCAN, and count where it finds them clearly lower. A still lower one isn't ruled out.", "By this method a hole also traps itself in the perfect crystal, by 1.11 eV, so no more than the rest of its depth binds it to the defect.", "These numbers aren't settled, and are only for information. Counted from the valence-band top, the runs put the level (−1/−2) at 1.99 eV.", "O₂ is taken as no richer than at 1000 K and 1 bar, and all else is at 0 K. With the Fermi level less than 4.35 eV below the conduction-band bottom its energy is below zero, so it would form until it had pushed the Fermi level back.", "The size correction reaches 1.8 eV, so the energy at a charge of −3 is less sure. The level (+3/+2) lies inside r²SCAN's own valence band, and would leave the gap if it moved with that edge to HSE06's. The charge −2 may not be stable, since its hole moves with a band edge that may lie far beyond HSE06's. By this method, the last hole at a charge of +3 and +2 is bound hardly more deeply, if at all, than one that traps itself in the perfect crystal, which gains 1.11 eV with its self-interaction avoided. So it may belong or pass to the host, and those charges may not be stable. Only the nearest neighbours are listed, so longer bonds may be left out. HSE06 often makes so wide a gap too narrow, by a few tenths of an eV or, in the widest, by over 2 eV, so levels may lie further from one edge or both than is given, and one just inside the true gap may be missed. The edges' error also passes into the formation energies of charged states, and of those with a shallow or localised carrier.", "The remaining notes are on the crystal's structure and ground state.", "The crystal lies 6 meV per atom above another structure of this formula, one from the Materials Project in space group P2_1/c."]}, "run_times": {"this_property": ["Our DFT code, r²SCAN single point (24 atoms, 60 k-points): 12 s on 4 vCPUs (AMD EPYC).", "Our DFT code, HSE06 single point with band energies (24 atoms, 36 k-points, bands at 2 k-points): 41 s on 16 vCPUs (AMD EPYC).", "Our DFT code, r²SCAN single point with band energies (24 atoms, 147 k-points, bands at 4 k-points): 20 s on 4 vCPUs (AMD EPYC).", "Our DFT code, r²SCAN DFPT Γ-point phonons, permittivity and Born charges with their ground state (24 atoms, 60 k-points, further k-points of its own for the field's response): 46 s on 16 vCPUs (AMD EPYC).", "pydefect, finite-size charge corrections, 67 runs: 2 to 9 s each on 4 vCPUs, summing to 3.1 min.", "Its runs, timed or not, include those on the perfect crystal, and any on an element, but not those behind its hull of competing phases."]}}